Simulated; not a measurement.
{"conductor": "Ir (fcc)", "space_group": "Fm-3m (225)", "shape": "a free-standing (111) film", "atoms_in_the_bare_cut's_repeat": "Ir18", "nominal_thickness_nm_at_r²SCAN's_lattice": 4.0, "series": ["The (111) films of Ir (fcc)"], "about": "The ballistic conductance counts the channels that are open along the current, with the atoms at rest. It's the most that this perfect periodic structure could pass, with ideal contacts, and isn't a resistivity: a real line conducts far less once it's longer than a mean free path, and roughness can scatter its surface's states most.", "method": "Plane-wave PAW DFT in VASP, in r²SCAN, PBEsol, RPBE and PBEsol+SOC, at 450 eV, with the datasets Ir, about 15 Å of vacuum and no dipole correction. The structure is r²SCAN's, and in PBEsol and RPBE it's scaled evenly to that method's own bulk volume, without being relaxed again. PBEsol+SOC adds spin–orbit coupling to PBEsol's converged potential, without further self-consistency. The self-consistent run, which gives the work function, has a Gaussian smearing of 0.06 eV, and k-points that span 60 Å or more. In its fixed potential we took the bands and their slopes at 114 k-points in r²SCAN. Our own script then continued each level linearly across its cell of that mesh, found the chemical potential at 300 K, and averaged the number of open channels over the electrons' energies. The bulk's values are calculated likewise, along the same direction. The nominal thickness is that of a layer that holds the conductor's atoms at the bulk's mean volume for an atom. The excess energy is at 0 K, over as much of the bulk crystal as its atoms make. 1 fΩ m² is 10⁻¹⁵ Ω m², and one quantum is 77.5 µS.", "structure_found_by": "It's a flat cut through the crystal. It keeps r²SCAN's bulk lattice along its plane, in the shortest repeat. PBEsol relaxed all its atoms, both as cut and from a shaken start with no symmetry. The shaken one ended no lower, to within 7 meV, so r²SCAN then relaxed the other. Longer repeats and other packings weren't searched, so it needn't be the lowest form, and a real film might reconstruct or break up. r²SCAN's relaxation has 0.1 eV of smearing, and k-points that span 40 Å or more. With those it also tried a start with parallel moments and one with mixed signs. No moment of 0.1 μB stayed that lowers the cell by 3 meV, so the final runs start with no spin.", "tests": "Our sums gave free electrons' exact conductance within 1% in one, two and three dimensions, but they can miscount at a node or a small gap, usually upwards, unless the mesh there is very fine. Several metals' bulk conductances are within about 1% of those that a second code, our DFT code, gave by another method, and CoSi's and CuAl2's within 3%. A finer mesh moved most tested bulks' by at most about 1%. In seven films, of Cu, Ru, Mo, NiAl, MoP, CoSi and NbAs, a cutoff of 600 eV, 5 Å more vacuum, denser k-points or a finer mesh for the bands moved r²SCAN's conductance by at most 1.1%, its excess energy by 0.4% and its work function by 0.03 eV (0.7%). ", "lab_check": "The conductance hasn't been checked against measurements. The work functions missed our check, on 24 clean faces of ten elements, in films of 1.5 nm or more, against Derry, Kern and Worth's recommended values (as arXiv:1902.07811 quotes them). On average r²SCAN's were 0.28 eV (5.9%) off, PBEsol's 0.20 eV (4.2%) and RPBE's 0.41 eV (8.7%), mostly too low, where our mark was 5%. Their changes between faces were 38 to 43% off, against a mark of 35%, though about 89% had the right sign.", "doubts": ["Some of these results are doubtful; see the notes after them."], "results": {"r²SCAN": {"ballistic_conductance_along": {"[10-1]": {"in_quanta_of_2e2_over_h_per_nm_of_width": 91.7, "per_area_of_the_cross_section_per_fOhm_m2": 1.77, "the_bulk's_per_fOhm_m2": 2.01, "over_the_bulk's": 0.884, "quanta_with_the_chemical_potential_shifted_by_eV": {"-0.2": 89.4, "-0.1": 89.7, "+0.1": 89.0, "+0.2": 89.7}, "conductivity_over_the_bulk's_if_all_states_had_one_lifetime": 0.756}, "[1-21]": {"in_quanta_of_2e2_over_h_per_nm_of_width": 88.2, "per_area_of_the_cross_section_per_fOhm_m2": 1.71, "the_bulk's_per_fOhm_m2": 1.99, "over_the_bulk's": 0.858, "quanta_with_the_chemical_potential_shifted_by_eV": {"-0.2": 86.5, "-0.1": 86.9, "+0.1": 85.2, "+0.2": 86.1}, "conductivity_over_the_bulk's_if_all_states_had_one_lifetime": 0.756}}, "density_of_states_at_the_chemical_potential_per_eV_and_atom_of_the_conductor": 0.97, "the_bulk's_density_of_states": 0.876, "work_function_eV": 5.55, "excess_energy_eV_per_atom": 0.112, "excess_energy_per_nominal_surface_J_m2": 2.52}, "PBEsol": {"lengths_scaled_by": 0.9951, "ballistic_conductance_along": {"[10-1]": {"in_quanta_of_2e2_over_h_per_nm_of_width": 91.7, "per_area_of_the_cross_section_per_fOhm_m2": 1.78, "the_bulk's_per_fOhm_m2": 2.04, "over_the_bulk's": 0.872, "quanta_with_the_chemical_potential_shifted_by_eV": {"-0.2": 89.6, "-0.1": 90.9, "+0.1": 89.5, "+0.2": 90.3}, "conductivity_over_the_bulk's_if_all_states_had_one_lifetime": 0.739}, "[1-21]": {"in_quanta_of_2e2_over_h_per_nm_of_width": 88.1, "per_area_of_the_cross_section_per_fOhm_m2": 1.71, "the_bulk's_per_fOhm_m2": 2.02, "over_the_bulk's": 0.846, "quanta_with_the_chemical_potential_shifted_by_eV": {"-0.2": 86.6, "-0.1": 87.6, "+0.1": 85.7, "+0.2": 86.9}, "conductivity_over_the_bulk's_if_all_states_had_one_lifetime": 0.739}}, "density_of_states_at_the_chemical_potential_per_eV_and_atom_of_the_conductor": 0.973, "the_bulk's_density_of_states": 0.895, "work_function_eV": 5.63, "excess_energy_eV_per_atom": 0.118, "excess_energy_per_nominal_surface_J_m2": 2.68}, "RPBE": {"lengths_scaled_by": 1.0091, "ballistic_conductance_along": {"[10-1]": {"in_quanta_of_2e2_over_h_per_nm_of_width": 90.7, "per_area_of_the_cross_section_per_fOhm_m2": 1.74, "the_bulk's_per_fOhm_m2": 1.99, "over_the_bulk's": 0.872, "quanta_with_the_chemical_potential_shifted_by_eV": {"-0.2": 89.2, "-0.1": 89.4, "+0.1": 88.5, "+0.2": 89.3}, "conductivity_over_the_bulk's_if_all_states_had_one_lifetime": 0.742}, "[1-21]": {"in_quanta_of_2e2_over_h_per_nm_of_width": 87.2, "per_area_of_the_cross_section_per_fOhm_m2": 1.67, "the_bulk's_per_fOhm_m2": 1.98, "over_the_bulk's": 0.847, "quanta_with_the_chemical_potential_shifted_by_eV": {"-0.2": 86.4, "-0.1": 86.4, "+0.1": 84.8, "+0.2": 86.1}, "conductivity_over_the_bulk's_if_all_states_had_one_lifetime": 0.742}}, "density_of_states_at_the_chemical_potential_per_eV_and_atom_of_the_conductor": 1.06, "the_bulk's_density_of_states": 0.967, "work_function_eV": 5.35, "excess_energy_eV_per_atom": 0.095, "excess_energy_per_nominal_surface_J_m2": 2.09}, "PBEsol+SOC": {"lengths_scaled_by": 0.9951, "ballistic_conductance_along": {"[10-1]": {"in_quanta_of_2e2_over_h_per_nm_of_width": 86.8, "per_area_of_the_cross_section_per_fOhm_m2": 1.69, "the_bulk's_per_fOhm_m2": 1.94, "over_the_bulk's": 0.869, "quanta_with_the_chemical_potential_shifted_by_eV": {"-0.2": 85.6, "-0.1": 85.8, "+0.1": 84.5, "+0.2": 86.6}, "conductivity_over_the_bulk's_if_all_states_had_one_lifetime": 0.724}, "[1-21]": {"in_quanta_of_2e2_over_h_per_nm_of_width": 83.7, "per_area_of_the_cross_section_per_fOhm_m2": 1.63, "the_bulk's_per_fOhm_m2": 1.92, "over_the_bulk's": 0.847, "quanta_with_the_chemical_potential_shifted_by_eV": {"-0.2": 82.8, "-0.1": 82.8, "+0.1": 81.2, "+0.2": 83.3}, "conductivity_over_the_bulk's_if_all_states_had_one_lifetime": 0.724}}, "density_of_states_at_the_chemical_potential_per_eV_and_atom_of_the_conductor": 1.0, "the_bulk's_density_of_states": 0.91}}, "agreement_on_the_conductance_per_area": {"[10-1]": {"range_across_methods_as_percent_of_their_mean": 5, "it_is": "below the bulk's in every method"}, "[1-21]": {"range_across_methods_as_percent_of_their_mean": 5, "it_is": "below the bulk's in every method"}}, "inside_the_film": {"about": "In r²SCAN. The shares of the conductance along [10-1] weigh each state by its projections on the atoms' spheres, which favour d orbitals.", "layers": 18, "spacings_of_the_top_layers_in_the_bulk_and_here_A": [[2.224, 2.173], [2.224, 2.213], [2.224, 2.233]], "percent_of_the_conductance_by_layer_from_the_top": [["Ir", 7.0], ["Ir", 5.9], ["Ir", 5.1], ["Ir", 5.1], ["Ir", 5.4], ["Ir", 5.5], ["Ir", 5.3], ["Ir", 5.2], ["Ir", 5.5], ["Ir", 5.5], ["Ir", 5.2], ["Ir", 5.3], ["Ir", 5.5], ["Ir", 5.4], ["Ir", 5.1], ["Ir", 5.1], ["Ir", 5.9], ["Ir", 7.0]], "surface_states": {"about": "States with over three quarters of their weight within 5 Å of the outermost atoms. We haven't tested which of them are topological.", "percent_of_the_conductance": 0, "percent_of_the_atoms_that_lie_there": 33}}, "structure_in_r²SCAN": {"repeat_A": [[2.724, 0.0, 0.0], [1.362, 2.3591, 0.0]], "currents'_directions": {"[10-1]": [1.0, 0.0, 0.0], "[1-21]": [0.0, -1.0, 0.0]}, "atoms_A": [["Ir", 2.724, 1.573, 7.55], ["Ir", 1.362, 0.786, 9.723], ["Ir", 0.0, 0.0, 11.936], ["Ir", 2.724, 1.573, 14.169], ["Ir", 1.362, 0.786, 16.393], ["Ir", 0.0, 0.0, 18.619], ["Ir", 2.724, 1.573, 20.84], ["Ir", 1.362, 0.786, 23.064], ["Ir", 0.0, 0.0, 25.288], ["Ir", 2.724, 1.573, 27.512], ["Ir", 1.362, 0.786, 29.736], ["Ir", 0.0, 0.0, 31.96], ["Ir", 2.724, 1.573, 34.181], ["Ir", 1.362, 0.786, 36.407], ["Ir", 0.0, 0.0, 38.631], ["Ir", 2.724, 1.573, 40.864], ["Ir", 1.362, 0.786, 43.077], ["Ir", 0.0, 0.0, 45.25]]}, "notes_on_the_results": {"doubts": ["A start with moments didn't settle or gave no result, so a lower magnetic state may be missed."]}, "run_times": ["r²SCAN relaxation of a bulk crystal, in VASP, 2 runs (1 atoms): 13 to 29 s each on 16 vCPUs (AMD EPYC).", "r²SCAN bands of a bulk crystal, in VASP (1 atoms): 200 s on 16 vCPUs (AMD EPYC).", "PBEsol relaxation of a bulk crystal, in VASP, 2 runs (1 atoms): 6 to 26 s each on 16 vCPUs (AMD EPYC).", "PBEsol bands of a bulk crystal, in VASP (1 atoms): 95 s on 16 vCPUs (AMD EPYC).", "RPBE relaxation of a bulk crystal, in VASP, 2 runs (1 atoms): 7 to 15 s each on 16 vCPUs (AMD EPYC).", "RPBE bands of a bulk crystal, in VASP (1 atoms): 379 s on 16 vCPUs (AMD EPYC).", "PBEsol bands with spin–orbit coupling of a bulk crystal, in VASP (1 atoms): 740 s on 16 vCPUs (AMD EPYC).", "PBEsol relaxation of a film, in VASP, 2 runs (18 atoms): 825 to 3,161 s each on 16 vCPUs (Intel Xeon).", "r²SCAN relaxation of a film, in VASP (18 atoms): 3,115 s on 16 vCPUs (AMD EPYC).", "r²SCAN single point of a film, in VASP, 3 runs (18 atoms): 6,456 to 12,619 s each on 16 vCPUs (AMD EPYC).", "r²SCAN bands of a film, in VASP (18 atoms): 3,378 s on 16 vCPUs (Intel Xeon).", "r²SCAN single point of a bulk crystal, in VASP (1 atoms): 42 s on 16 vCPUs (AMD EPYC).", "PBEsol bands of a film, in VASP (18 atoms): 1,704 s on 16 vCPUs (AMD EPYC).", "PBEsol single point of a bulk crystal, in VASP (1 atoms): 28 s on 16 vCPUs (Intel Xeon).", "RPBE bands of a film, in VASP (18 atoms): 1,209 s on 16 vCPUs (AMD EPYC).", "RPBE single point of a bulk crystal, in VASP (1 atoms): 20 s on 16 vCPUs (Intel Xeon).", "PBEsol bands with spin–orbit coupling of a film, in VASP (18 atoms): 2,790 s on 16 vCPUs (AMD EPYC)."]}